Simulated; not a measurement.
{"formula": "CaNiVO(PO4)2", "space_group": "Pnma", "property": "electronic permittivity and Born charges", "method": {"name": "HSE06 perturbation theory, with the ions held, on the structure from r²SCAN+U (U = 2.4 eV on Ni and 1 eV on V), in its magnetic order and averaged over that order's domains", "program": "dft", "known_error": "In our tests of HSE06 on 15 magnetic insulators, beside four in which it gave no value or didn't finish, the electronic permittivity was typically 6% from the measured one, and no crystal's mean error was much over 10%, except in two compounds of Eu, whose values were 20 and 51% too high."}, "notes": ["The indices and the reflectance, at normal incidence, hold well below the gap and above the vibrations, and the polarisability is by Clausius and Mossotti's relation. A single permittivity is a mean over directions, and the single index and the reflectance follow from the mean electronic permittivity. The principal indices are listed lowest first, and the birefringence is their spread.", "Tensors have x along a and y in the plane of a and b, and a Born tensor is that of the atom at its site's listed position, with a row for each direction of the field. An element's sites are numbered in the structure's order.", "The structure's stability wasn't tested in HSE06.", "The remaining notes are on the crystal's structure and ground state.", "In our tests on oxides, the gap in r²SCAN with a U missed measured ones by 0.5 eV on average, and was about as often too wide as too narrow.", "r²SCAN+U can choose the wrong magnetic order, or give one to a crystal that really has none."], "structure": {"cell": {"a": 14.109, "b": 6.402, "c": 7.348}, "sites": [["Ca", "4c", 0.219, 0.25, 0.1212], ["Ni", "4a", 0, 0, 0], ["V", "4c", 0.1179, 0.25, 0.656], ["P", "4c", 0.3095, 0.25, 0.6173], ["P", "4c", 0.4366, 0.25, 0.1465], ["O", "4c", 0.0132, 0.25, 0.4969], ["O", "4c", 0.0631, 0.25, 0.8581], ["O", "4c", 0.2322, 0.25, 0.4655], ["O", "4c", 0.2461, 0.25, 0.7906], ["O", "4c", 0.4835, 0.25, 0.3342], ["O", "8d", 0.1302, 0.5519, 0.1115], ["O", "8d", 0.1308, 0.5608, 0.6299]], "relaxed_in": "r²SCAN+U (U = 2.4 eV on Ni and 1 eV on V)", "starting_structure": "a measured one from the Crystallography Open Database"}, "values": {"electronic_permittivity": 3.2, "refractive_index": 1.79, "principal_refractive_indices": [1.778, 1.78, 1.805], "birefringence": 0.026, "reflectance_below_the_gap": 0.08, "electronic_polarisability_Å3_per_formula_unit": 16.7, "electronic_permittivity_tensor": [[3.26, 0, 0], [0, 3.16, 0], [0, 0, 3.17]], "born_charges_e": [{"site": "Ca", "mean": 2.53, "tensor": [[2.42, 0, 0.08], [0, 2.6, 0], [0.26, 0, 2.57]]}, {"site": "Ni", "mean": 2.32, "tensor": [[2.48, 0.03, 0.08], [-0.22, 2.31, 0.04], [-0.22, -0.27, 2.16]]}, {"site": "V", "mean": 4.38, "tensor": [[4.37, 0, -0.29], [0, 4.33, 0], [-0.03, 0, 4.45]]}, {"site": "P1", "mean": 3.41, "tensor": [[4.29, 0, -0.18], [0, 3.51, 0], [-0.51, 0, 2.42]]}, {"site": "P2", "mean": 4.15, "tensor": [[3.88, 0, -0.46], [0, 4.17, 0], [-0.87, 0, 4.42]]}, {"site": "O1", "mean": -2.06, "tensor": [[-2.55, 0, -1.45], [0, -1.03, 0], [-2.07, 0, -2.62]]}, {"site": "O2", "mean": -1.87, "tensor": [[-1.41, 0, 0.96], [0, -1.3, 0], [1.04, 0, -2.91]]}, {"site": "O3", "mean": -1.82, "tensor": [[-2.38, 0, 0.14], [0, -1.11, 0], [0.22, 0, -1.98]]}, {"site": "O4", "mean": -1.74, "tensor": [[-2.33, 0, 0.17], [0, -1.02, 0], [0.33, 0, -1.87]]}, {"site": "O5", "mean": -1.82, "tensor": [[-1.29, 0, -0.34], [0, -1.64, 0], [-0.48, 0, -2.52]]}, {"site": "O6", "mean": -1.74, "tensor": [[-2.12, -0.61, -0.24], [-0.46, -2.11, -0.07], [-0.31, -0.18, -0.99]]}, {"site": "O7", "mean": -2.0, "tensor": [[-1.62, 0.39, 0.05], [0.54, -3.3, 0.06], [-0.06, 0.16, -1.07]]}]}, "ground_state": {"method": "r²SCAN+U", "program": "dft", "energy_above_hull_meV_per_atom": 0, "magnetic_order": "antiferromagnetic"}, "run_times": {"this_property": ["HSE06 single point (112 atoms, 4 k-points, spin-polarised): 64 min on 32 vCPUs (AMD EPYC).", "HSE06 DFPT permittivity and Born charges with their ground state (112 atoms, 4 k-points, further k-points of its own for the field's response, spin-polarised): 32 min on 32 vCPUs (AMD EPYC).", "Together these used 52 vCPU-hours."]}}